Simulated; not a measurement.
{"formula": "Tb3GaO6", "space_group": "Cmc2_1", "property": "lattice thermal conductivity", "of": {"temperature_K": 600}, "method": {"name": "the phonons' Boltzmann equation with three-phonon, four-phonon and isotope scattering, and wave-like tunnelling between branches, on forces from r²SCAN", "program": "Our DFT code, phono3py 4.13 and FourPhonon 1.3, with our own scripts for the force constants", "known_error": "In our test of r²SCAN near 300 K on 7 crystals with such strongly damped phonons, it was typically a factor of 1.4 from the measured value, and mostly too low."}, "notes": ["The conductivity is a mean over directions, for the perfect lattice as it is at 0 K, whether or not that survives to this temperature.", "The force constants were fitted to the forces in 70 randomly displaced supercells, with Born charges found by perturbation theory in our DFT code with r²SCAN.", "The strongest bonds set the cubic forces' share, which says little of a loosely held atom.", "The carriers' medians are weighted by the heat that each mode carries, and that of the free path needn't be the product of the other two. These medians follow whichever modes still carry the heat, so more scattering can raise them.", "Branches are counted from the lowest at each wavevector.", "The phonons' mesh has 270 wavevectors, and a listed mode's share of the heat is that of all its equivalent wavevectors together. The modes nearest Γ also stand for the longer waves that the mesh misses, so their shares, and those of the lowest frequencies, depend on the mesh.", "Tunnelling between branches is in the conductivity, and is left out of the shares of the heat and of the medians.", "The 4f levels of Tb, which scatter phonons and hold heat in a real crystal, are left out.", "An element's sites are numbered in the order in which the structure lists them.", "Wavevectors q are in the reciprocal axes of the conventional cell.", "Our tests of these vibrations against measurement had no crystal with a partly filled 4f shell in the core.", "The remaining notes are on the crystal's structure and ground state.", "Tb is calculated as trivalent, with its 4f electrons held in the core, so their moment and levels are left out. Its PAW file is pslibrary's, regenerated with an added f projector that was set by agreement with VASP.", "Tb's filled 4f level can really lie above the anions' bands, and narrow the gap greatly.", "The gap in r²SCAN is usually too narrow, unless a real 4f level lies inside it."], "caution": "Some of these results are doubtful; see the notes after them.", "structure": {"cell": {"a": 8.885, "b": 11.135, "c": 5.429}, "sites": [["Tb", "4a", 0, 0.1026, 0], ["Tb", "8b", 0.1929, 0.3946, 0.0473], ["Ga", "4a", 0, 0.3071, 0.5786], ["O", "4a", 0, 0.2841, 0.2439], ["O", "4a", 0, 0.4606, 0.7187], ["O", "8b", 0.1573, 0.237, 0.7549], ["O", "8b", 0.1601, 0.0158, 0.2747]], "relaxed_in": "r²SCAN", "starting_structure": "a measured one from the Crystallography Open Database"}, "values": {"conductivity_W_per_m_K": 3.0, "conductivity_by_axis_W_per_m_K": {"a": 2.8, "b": 2.5, "c": 3.6}, "isotopically_pure_conductivity_W_per_m_K": 3.0, "conductivity_in_100_nm_grains_W_per_m_K": 2.3, "conductivity_by_axis_within_one_100_nm_grain_W_per_m_K": {"a": 2.1, "b": 2.0, "c": 2.7}, "frequency_below_which_heat_is_carried_in_100_nm_grains_cm-1": {"50%": 59, "90%": 190}, "percent_of_heat_by_the_lowest_three_branches_in_100_nm_grains": 68, "lattice_thermal_diffusivity_mm2_per_s": 1.0, "isochoric_heat_capacity_MJ_per_m3_K": 2.89, "heat_carriers": {"median_free_path_nm": 29, "median_speed_km_per_s": 2.7, "median_lifetime_ps": 8.7, "percent_of_heat_capacity_that_carries_half_the_heat": 0.45}, "frequency_below_which_heat_is_carried_cm-1": {"50%": 53, "90%": 149}, "percent_of_heat_by_frequency_cm-1": {"0 to 50": 46, "50 to 100": 36, "100 to 150": 8, "150 to 200": 3, "200 to 250": 1, "250 to 300": 1, "over 300": 5}, "percent_of_heat_by_branch": {"1": 19, "2": 32, "3": 25, "4": 4, "5": 2, "6": 1, "7 to 60": 17}, "modes_that_carry_the_most_heat": [{"branch": 3, "at": "q = (0, 0, 1/9)", "equivalent_wavevectors": 2, "frequency_cm-1": 42, "speed_km_per_s": 6.1, "lifetime_ps": 25, "percent_of_heat": 6.2}, {"branch": 3, "at": "q = (1/5, 0, 0)", "equivalent_wavevectors": 2, "frequency_cm-1": 43, "speed_km_per_s": 5.6, "lifetime_ps": 18, "percent_of_heat": 4.4}, {"branch": 2, "at": "q = (1/5, 0, 1/9)", "equivalent_wavevectors": 4, "frequency_cm-1": 34, "speed_km_per_s": 3.2, "lifetime_ps": 30, "percent_of_heat": 4.2}, {"branch": 2, "at": "q = (1/5, 1/3, 0)", "equivalent_wavevectors": 4, "frequency_cm-1": 39, "speed_km_per_s": 3.1, "lifetime_ps": 22, "percent_of_heat": 3.4}, {"branch": 3, "at": "q = (1/5, 0, 1/9)", "equivalent_wavevectors": 4, "frequency_cm-1": 55, "speed_km_per_s": 5.1, "lifetime_ps": 9.5, "percent_of_heat": 3.3}, {"branch": 3, "at": "q = (0, 1/3, 1/9)", "equivalent_wavevectors": 4, "frequency_cm-1": 65, "speed_km_per_s": 5.1, "lifetime_ps": 6.6, "percent_of_heat": 2.8}, {"branch": 2, "at": "q = (1/5, 1/3, 1/9)", "equivalent_wavevectors": 8, "frequency_cm-1": 43, "speed_km_per_s": 2.8, "lifetime_ps": 13, "percent_of_heat": 2.8}, {"branch": 3, "at": "q = (0, 1/3, 0)", "equivalent_wavevectors": 2, "frequency_cm-1": 56, "speed_km_per_s": 5.3, "lifetime_ps": 8.7, "percent_of_heat": 2.7}], "heat_capacity_weighted_anharmonic_linewidth_percent_of_frequency": 4.1, "cubic_forces_at_classical_thermal_displacements_percent_of_harmonic": 23, "four_phonon_percent_of_heat_carrying_phonons_scattering": 10, "tunnelling_percent_of_conductivity": 18}, "ground_state": {"method": "r²SCAN", "program": "our DFT code", "energy_above_hull_meV_per_atom": 0, "magnetic_order_without_4f_moments": "none"}, "notes_on_the_results": {"notes": ["The conductivity would be 9% higher without four-phonon scattering, and unchanged in the relaxation-time approximation.", "Our own correction for the longest sound waves, which phono3py's mesh samples poorly, gives 15% of the conductivity.", "The grains' walls are taken to scatter every phonon. The conductivity in grains includes 0.52 W/(m K) of tunnelling, which was calculated again with the walls' scattering added to the modes' widths. The values by axis within one grain include tunnelling.", "Tunnelling isn't calculated again for the mean values without four-phonon scattering and with one isotope of each element, but is held at 0.52 W/(m K).", "By the fitted force constants, the lowest optical mode at Γ is 75 cm⁻¹, with 81% of its kinetic energy on Tb (63% on Tb2 and 17% on Tb1) and 13% on Ga; and the lowest mode of the waves that double the cell, at q = (1/2, 1/2, 0), is 60 cm⁻¹, with 84% of its kinetic energy on Tb (44% on Tb2 and 40% on Tb1). A mode can be low because its atoms are heavy, so these shares needn't show which atom is held most loosely.", "At 600 K its phonons are strongly damped. Heat then also shifts their frequencies, which is left out, and can change the value by a third or more.", "A separate calculation of its harmonic spectrum, by frozen waves, found no imaginary mode at its own wavevectors."]}, "run_times": {"this_property": ["Drawing of randomly displaced supercells: 2 s on 4 vCPUs (Intel Xeon).", "Our DFT code, r²SCAN single point, 68 runs: from 6 s (60 atoms, 6 k-points) to 42 s (100 atoms, 4 k-points) on 16 vCPUs (AMD EPYC), summing to 15 min.", "Our DFT code, r²SCAN single point, 6 runs (60 atoms, 4 k-points): 23 to 26 s each on 4 vCPUs (AMD EPYC), summing to 2.5 min.", "Our DFT code, r²SCAN DFPT permittivity and Born charges with their ground state (20 atoms, 48 k-points, 96-point k-mesh for the field's response in a reduced basis): 2.5 min on 16 vCPUs (AMD EPYC).", "phono3py and FourPhonon, phonon Boltzmann transport with three-phonon scattering and randomly sampled four-phonon processes, after a fit of force constants to given forces (20 atoms, 270 three-phonon q-points): 6.6 min on 16 vCPUs (AMD EPYC).", "Together these used 6.6 vCPU-hours."]}}